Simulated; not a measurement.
{"formula": "Ta14NbSn", "space_group": "Cmmm", "property": "electric field gradients and quadrupole couplings", "method": {"name": "r²SCAN", "program": "dft", "known_error": "In our tests on 74 crystals, 83 quadrupole couplings of various elements lay typically 10% from the measured ones, and within 25% four times in five, though small ones can be far off."}, "notes": ["The gradients are for atoms at rest. Vzz is the tensor's principal value of largest size. A coupling is the size of eQVzz/h, for the isotope's tabulated quadrupole moment Q (Stone, IAEA, INDC(NDS)-0833, 2021). A site's number counts its element's sites in the structure's order.", "Spin–orbit coupling is left out, which can move the gradients at and beside Ta and Sn. In our tests it moved some heavy elements' by next to nothing, and Bi's in Bi₂Se₃ by over half."], "caution": "Some of these results are doubtful; see the notes after them.", "structure": {"cell": {"a": 6.605, "b": 9.437, "c": 9.345}, "sites": [["Ta", "2a", 0, 0, 0], ["Ta", "2b", 0.5, 0, 0], ["Ta", "4e", 0.25, 0.25, 0], ["Ta", "4f", 0.25, 0.25, 0.5], ["Ta", "8n", 0, 0.2469, 0.2486], ["Ta", "8o", 0.2612, 0, 0.2451], ["Nb", "2c", 0.5, 0, 0.5], ["Sn", "2d", 0, 0, 0.5]], "relaxed_in": "r²SCAN", "starting_structure": "a calculated one from the Alexandria database"}, "values": {"sites": {"Ta1": {"Vzz_1e21_V_per_m2": 4.36, "asymmetry": 0.59, "isotope": "181Ta", "quadrupole_coupling_size_MHz": 334, "highest_NQR_line_MHz": 69.0}, "Ta2": {"Vzz_1e21_V_per_m2": 1.45, "asymmetry": 0.59, "isotope": "181Ta", "quadrupole_coupling_size_MHz": 111, "highest_NQR_line_MHz": 22.9}, "Ta3": {"Vzz_1e21_V_per_m2": -2.77, "asymmetry": 0.73, "isotope": "181Ta", "quadrupole_coupling_size_MHz": 212, "highest_NQR_line_MHz": 42.8}, "Ta4": {"Vzz_1e21_V_per_m2": 18.2, "asymmetry": 0.17, "isotope": "181Ta", "quadrupole_coupling_size_MHz": 1397, "highest_NQR_line_MHz": 298}, "Ta5": {"Vzz_1e21_V_per_m2": 13.1, "asymmetry": 0.01, "isotope": "181Ta", "quadrupole_coupling_size_MHz": 1000, "highest_NQR_line_MHz": 214}, "Ta6": {"Vzz_1e21_V_per_m2": 9.29, "asymmetry": 0.29, "isotope": "181Ta", "quadrupole_coupling_size_MHz": 712, "highest_NQR_line_MHz": 151}, "Nb": {"Vzz_1e21_V_per_m2": 11.7, "asymmetry": 0.08, "Vzz_axis": "along a", "isotope": "93Nb", "quadrupole_coupling_size_MHz": 90.3, "highest_NQR_line_MHz": 15.0}, "Sn": {"Vzz_1e21_V_per_m2": -3.44, "asymmetry": 0.97}}}, "ground_state": {"method": "r²SCAN", "program": "dft", "energy_above_hull_meV_per_atom": 44, "magnetic_order": "none"}, "notes_on_the_results": {"notes": ["By Löwdin's projections, Nb's d orbitals hold 4.46 electrons, and dxy + dx²−y² − (dxz + dyz)/2 − dz² is +0.18, with z along the axis of Vzz. These counts move charge from anions to cations, so they compare only between sites with like neighbours, and to about 0.03 electron. A positive imbalance makes Vzz more positive, but uneven p orbitals, which aren't counted, often outweigh it.", "At Ta1, Ta2, Ta3, Ta4, Ta5, Ta6 and Sn, a coarser mesh of k-points may change the gradient by up to a quarter, or by 0.04 × 10²¹ V/m² where it is small.", "Where the asymmetry is near 1, Vzz's sign and axis say little."]}, "run_times": {"this_property": ["r²SCAN single point with electric field gradients, 2 runs (16 atoms): 15 s (360 k-points) and 16 s (847 k-points) on 16 vCPUs (AMD EPYC).", "r²SCAN single point (16 atoms, 768 k-points): 37 s on 16 vCPUs (Intel Xeon).", "Together these used 18 vCPU-minutes."]}}